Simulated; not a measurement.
{"formula": "Zr3Ni8Cu", "space_group": "R3m", "property": "Bader charges", "method": {"name": "r²SCAN, with Bader's analysis of the density", "program": "our DFT code", "known_error": "In our tests on over 100 crystals, our DFT code's and VASP's mean charges of an element differed by 0.01 e in the median, and by about 0.3 e at most, in perchlorates, where our DFT code's match a calculation with all the electrons."}, "notes": ["Sites are numbered by element in the order of the structure's list, and are given only where an element's atoms differ by 0.05 e or more.", "A Bader charge is not an oxidation state: in a salt it's usually smaller, and in an alloy it also counts how the atoms share the space.", "Our own script averages the atoms' charges, and gives any maximum of the density on a bond between two like atoms of a non-metal or metalloid to those atoms.", "Electrons between the atoms, as in an electride, count as an atom's unless the density has a maximum there."], "values": {"mean_charges_e": {"Zr": 1.55, "Ni": -0.56, "Cu": -0.19}, "charges_of_unlike_sites_e": {"Zr1": 1.62, "Zr2": 1.48, "Zr3": 1.54, "Ni1": -0.43, "Ni2": -0.66, "Ni3": -0.58, "Ni4": -0.55}, "mean_basin_volumes_Å3": {"Zr": 13.3, "Ni": 12.9, "Cu": 13.6}}, "structure": {"cell": {"a": 4.792, "c": 23.673}, "sites": [["Zr", "3a", 0, 0, 0], ["Zr", "3a", 0, 0, 0.1284], ["Zr", "3a", 0, 0, 0.5195], ["Ni", "3a", 0, 0, 0.3198], ["Ni", "3a", 0, 0, 0.82], ["Ni", "9b", 0.1666, 0.8334, 0.4035], ["Ni", "9b", 0.1687, 0.8313, 0.9037], ["Cu", "3a", 0, 0, 0.6386]], "relaxed_in": "r²SCAN", "starting_structure": "a calculated one from the Alexandria database"}, "ground_state": {"method": "r²SCAN", "program": "our DFT code", "energy_above_hull_meV_per_atom": 26, "magnetic_order": "none"}, "run_times": {"this_property": ["Our DFT code, r²SCAN single point with Bader charges (12 atoms, 784 k-points): 1.9 min on 4 vCPUs (AMD EPYC)."]}}